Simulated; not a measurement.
{"step": "CH3OH* → CH3* + OH*", "covered_by": "O*, 12 in the cell, or 11.8 a nm²", "face": "Ru(0001)", "about": "Part of a network of reactions for the thermal atomic layer deposition of Ru on itself. The slab was cut from the crystal at rev-vdW-DF2's lattice (a = 2.711, c = 4.276 Å), and is 6.4 Å thick, with its lowest 50% of atoms held. In rev-vdW-DF2's tests of this slab with Cl, CO and an adatom, a finer k-mesh than the energies' moved an energy of adsorption by up to 0.01 eV (0.5%), a wider cell (where the site was the same) by 0.01 eV (0.6%), and more held layers by 0.07 eV (3.3%), where the percentages are of those energies' mean size.", "method": "Plane-wave PAW DFT in our DFT code. rev-vdW-DF2 made the structures and vibrations, from starts that learned potentials proposed, and r²SCAN+rVV10, optB88-vdW and RPBE are single points on those structures. optB88-vdW is close kin to rev-vdW-DF2, so their agreement shows little. RPBE has no dispersion, so it binds large fragments too weakly, to the slab and to each other. A star marks what is adsorbed. Energies are electronic, with no zero-point energy unless they say so. PET-MAD ran with D3 dispersion. The slab is Ru64, with its lowest 32 atoms held, in a cell of 1.02 nm² by 25 Å, with a dipole correction. Its k-mesh is 2×2 shifted for structures and 3×3 shifted for energies, which are extrapolated from a Gaussian smearing of 0.2 eV. Each energy had a search for lower electronic states. rev-vdW-DF2's also tested for a magnet, and the other methods have spin only where it found one. In a bond or a structure the slab's atoms are marked (s) and the layer's (l), and z is from the slab's highest atom under the layer alone. Atoms count as bonded within 1.22 times the sum of their covalent radii plus 0.1 Å, and hollows of different stacking aren't told apart. Wavenumbers are with the slab held still, so by the reduced mass the stretch of a bond to one of its atoms is too low, by up to about half where that atom is much the lighter. The layer is held still too, so the stretch of a heavy atom's bond to one of its light atoms can be several times too low. The layer's copies are spectators, and whatever the equation names is added to them. Every structure has that same count, which stay whole on the slab but are arranged anew, and its energy is taken against the layer alone, as its own search arranged it, which needn't be the lowest way. What is added can squeeze the spectators into the rest of a small cell, which can cost more than on a wide face at this coverage. Only a metal atom that is added, bare or in a complex, may bond to spectators, and not if one of its ligands is their like. Any other bond to one counts as another species, and so as another step. Whether such a layer would form, or last at a process's temperature, isn't tested here. Each reactant and product is at its lowest found, in a cell of its own with the whole layer.", "the_layer_alone_in_rev-vdW-DF2": {"copies_by_their_bonds": {"O to 3 Ru": 12}}, "search": "The learned potential PET-MAD began 18 scans and 40 guesses with the bonds half made, tried tops in 112 further arrangements of the spectators, and refined the lowest. DFT tried 3 of its lowest paths, and a lower one may exist. Moves between sites, of the spectators too, are taken to be faster than the step.", "known_errors": ["Against 15 barriers of small molecules on Ru, Rh, Ir and NiAl, derived from measurements (three are those of functionals that match molecular beams, one of them RPBE), the mean absolute error was 0.41 eV (46% of the mean size) in rev-vdW-DF2, 0.50 (55%) in r²SCAN+rVV10, 0.35 (39%) in optB88-vdW and 0.16 (18%) in RPBE. On average rev-vdW-DF2 put the 7 from the gas 0.56 eV (77%) too low, the 5 splittings on the surface 0.29 eV (31%) too low and the 3 recombinations 0.28 eV (22%) too high. In rev-vdW-DF2, 29 differences between them of over 0.2 eV (0.87 on average) were 58% off, and 86% had the right sign. So rev-vdW-DF2 missed our pass mark (0.2 eV and 25%, with differences under 50% off and 85% right in sign). RPBE met it. Trends between faces are barely tested. No measured case had a halogen, a precursor or a large ligand, or was on Mo or a silicide.", "That check is of clean faces. Among spectators only two values were checked, water's binding among O on Ru and CO's barrier to burning among O on Rh (with 0.44 of a layer, against the measured 0.5), and the mean absolute error was 0.18 eV (20% of the mean size) in rev-vdW-DF2, 0.33 (37%) in r²SCAN+rVV10, 0.18 (21%) in optB88-vdW and 0.27 (30%) in RPBE. These are too few for a pass.", "A lower arrangement may exist. A fragment that is no step's reactant has seldom had such a start.", "Of 161 random states and tops on covered faces, a search twice as long from another seed found one lower by over 0.1 eV for 29 (18%), by 1.12 eV at most, and only a higher one for 25. It found one for 1 of the 2 that had none.", "In 14 random cases with no spin in the narrower cells, VASP's r²SCAN+rVV10 gave the saddles' heights over their two ends within 0.008 eV of this program's on average (1.0% of their mean size), and 0.04 eV at worst."], "outcome": "The top is a saddle that was converged on DFT's forces, with a negative curvature along its mode. DFT relaxations from its two sides gave the structures before and after it. Those could stop at 0.05 eV/Å, so either may be a shelf and no true minimum.", "top_above_the_reactants_eV": {"covered": {"rev-vdW-DF2": 2.24, "r²SCAN+rVV10": 2.32, "optB88-vdW": 2.26, "RPBE": 2.48, "range": "0.24 eV, 10% of their mean size (0.08 eV without RPBE)"}, "clean": {"rev-vdW-DF2": 1.68, "r²SCAN+rVV10": 1.83, "optB88-vdW": 1.67, "RPBE": 1.82}}, "top_above_the_free_molecule_eV": {"covered": {"rev-vdW-DF2": 1.51, "r²SCAN+rVV10": 1.35, "optB88-vdW": 1.45, "RPBE": 2.5, "range": "1.15 eV, 68% of their mean size (0.16 eV without RPBE)", "signs": "agree"}, "clean": {"rev-vdW-DF2": 0.92, "r²SCAN+rVV10": 0.91, "optB88-vdW": 0.88, "RPBE": 1.7}}, "top_above_the_products_eV": {"covered": {"rev-vdW-DF2": 1.8, "r²SCAN+rVV10": 1.88, "optB88-vdW": 1.79, "RPBE": 1.89, "range": "0.10 eV, 5% of their mean size (0.09 eV without RPBE)"}, "clean": {"rev-vdW-DF2": 2.64, "r²SCAN+rVV10": 2.95, "optB88-vdW": 2.5, "RPBE": 2.38}}, "reaction_energy_eV": {"covered": {"rev-vdW-DF2": 0.44, "r²SCAN+rVV10": 0.44, "optB88-vdW": 0.47, "RPBE": 0.59, "range": "0.15 eV, 31% of their mean size (0.03 eV without RPBE)", "signs": "agree"}, "clean": {"rev-vdW-DF2": -0.96, "r²SCAN+rVV10": -1.12, "optB88-vdW": -0.83, "RPBE": -0.56}}, "rise_of_the_top_from_the_clean_face_eV": {"rev-vdW-DF2": 0.58, "r²SCAN+rVV10": 0.45, "optB88-vdW": 0.57, "RPBE": 0.8, "range": "0.35 eV, 58% of their mean size (0.13 eV without RPBE)", "signs": "agree"}, "rates": {"about": "By transition-state theory, at kT/h over the highest in free energy of the top and the two sides, with no tunnelling, diffusion or count of equivalent paths. Where two fragments meet, a constant is per site, and is to be multiplied by both coverages. The adsorbate's atoms vibrate harmonically on a rigid slab, with imaginary modes and those under 50 cm⁻¹ raised to that, which understates the entropy of what is loosely bound. They leave out the layer's own vibrations and the entropy of its arrangements.", "°C": [200, 300, 400], "forward": {"rev-vdW-DF2_zero_point_change_to_the_top_eV": -0.17, "rev-vdW-DF2_prefactor_over_the_top_at_300_°C_per_s": "7.7e+12", "log10_rate_constant_per_s": {"rev-vdW-DF2": [-9.3, -5.3, -2.5], "r²SCAN+rVV10": [-10.2, -6.1, -3.1], "optB88-vdW": [-9.5, -5.5, -2.7], "RPBE": [-11.8, -7.4, -4.3], "range": [2.5, 2.1, 1.8], "range_without_RPBE": [0.9, 0.8, 0.6]}}, "backward": {"rev-vdW-DF2_zero_point_change_to_the_top_eV": -0.07, "rev-vdW-DF2_prefactor_over_the_top_at_300_°C_per_s": "3.0e+13", "log10_rate_constant_per_s": {"rev-vdW-DF2": [-5.1, -1.8, 0.6], "r²SCAN+rVV10": [-5.9, -2.4, 0.0], "optB88-vdW": [-5.0, -1.7, 0.6], "RPBE": [-6.0, -2.6, -0.1], "range": [1.0, 0.9, 0.7], "range_without_RPBE": [0.9, 0.7, 0.6]}}, "from_the_gas": {"about": "Of an ideal gas that is trapped at every collision, and then either leaves or takes this step, on 15 sites a nm². It assumes a free way to where the path begins, which may be a ready hole in the layer, so the real chance may be orders of magnitude lower.", "collisions_per_site_and_s_at_10_Pa": [14000.0, 13000.0, 12000.0], "log10_chance_per_collision_if_the_way_in_is_free": {"rev-vdW-DF2": [-18.9, -16.0, -14.0], "r²SCAN+rVV10": [-17.2, -14.7, -12.9], "optB88-vdW": [-18.3, -15.5, -13.6], "RPBE": [-29.4, -24.7, -21.4], "range": [12.2, 10.0, 8.5], "range_without_RPBE": [1.7, 1.3, 1.1]}}}, "in_rev-vdW-DF2": {"apart": {"CH3OH*": "O to 1 Ru", "CH3*": "C to 1 Ru", "OH*": "O to 2 Ru"}, "along_the_path": {"before": {"eV_against_the_top_on_the_structures_mesh": -1.33, "parting_C1–O5_Å": 1.45, "bonded": "no bond to the slab"}, "top": {"eV_against_the_top_on_the_structures_mesh": 0.0, "parting_C1–O5_Å": 2.1, "bonded": "O to 2 Ru"}, "after": {"eV_against_the_top_on_the_structures_mesh": -1.4, "parting_C1–O5_Å": 2.71, "bonded": "C to 1 Ru; O to 2 Ru"}}, "at_the_top": {"bonds_to_the_slab_Å": {"O5–Ru(s)": [2.15, 2.15]}, "own_bonds_Å": {"C1–H2": 1.09, "C1–H3": 1.1, "C1–H4": 1.09, "O5–H6": 0.99}, "bader_charge_e": -0.14, "bader_charges_e": {"C1": -0.02, "H2": 0.09, "H3": 0.08, "H4": 0.09, "O5": -0.94, "H6": 0.56}, "work_function_eV": {"the_layer_alone": 6.48, "with_it": 5.5}, "wavenumbers_cm-1": "502i 71 141 145 147 252 361 560 599 716 797 988 1342 1356 2943 3113 3196 3414", "to_the_nearest_spectators_Å": ["H3–O(l) 2.78", "H3–O(l) 2.81", "O5–O(l) 2.86"], "structure_Å": "C1 0.00 0.00 2.63; H2 -0.25 -0.95 3.09; H3 -0.82 0.50 2.10; H4 0.71 0.67 3.12; O5 1.61 -0.93 1.65; H6 2.25 -1.29 2.32; Ru(s) 2.51 0.02 -0.05; Ru(s) 1.24 -2.18 -0.05; O(l) -0.13 3.05 1.23; O(l) -2.70 -1.41 1.23; O(l) 3.84 0.80 1.17"}}, "run_times": ["a search for a fragment's layers with the learned potential PET-MAD (82 atoms): 707 s on 16 vCPUs (AMD EPYC).", "anneals by molecular dynamics, and relaxations with a learned potential, and not DFT (76 atoms): 113 s on one shared H100.", "relaxations with a learned potential, and not DFT (76 atoms): 1 s on one shared H100.", "rev-vdW-DF2 relaxation of a slab in our DFT code, 4 runs (76 atoms): 34 to 38 s each on 16 vCPUs (AMD EPYC).", "rev-vdW-DF2 single point on a slab in our DFT code, with a search for lower electronic states, 4 runs (76 to 82 atoms): 18 to 650 s each on 16 vCPUs (AMD EPYC, Intel Xeon).", "a search for a fragment's poses with the learned potential PET-MAD (70 atoms): 134 s on 16 vCPUs (AMD EPYC).", "a search for a step's saddles with the learned potential PET-MAD, 2 runs (70 to 82 atoms): 1,360 to 1,470 s each on 16 vCPUs (AMD EPYC, Intel Xeon).", "a search for a fragment's poses among spectators with the learned potential PET-MAD (82 atoms): 237 s on 16 vCPUs (AMD EPYC).", "rev-vdW-DF2 search for a saddle and its ends in our DFT code, with the learned potential PET-MAD choosing the steps (82 atoms): 852 s on 16 vCPUs (AMD EPYC).", "r²SCAN+rVV10 single point on a slab in our DFT code, with a search for lower electronic states, 2 runs (76 to 82 atoms): 155 to 163 s each on 16 vCPUs (AMD EPYC).", "optB88-vdW single point on a slab in our DFT code, with a search for lower electronic states, 2 runs (76 to 82 atoms): 57 to 85 s each on 16 vCPUs (AMD EPYC, Intel Xeon).", "RPBE single point on a slab in our DFT code, with a search for lower electronic states, 2 runs (76 to 82 atoms): 37 to 55 s each on 16 vCPUs (AMD EPYC).", "rev-vdW-DF2 force constants of an adsorbate by finite differences in our DFT code (82 atoms): 762 s on 16 vCPUs (AMD EPYC)."]}